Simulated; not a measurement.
{"formula": "HfCrP", "space_group": "Pnma", "property": "dilute substitutional solute", "of": {"solute": "Si"}, "method": {"name": "r²SCAN supercell, relaxed in a fixed cell and corrected for its strain", "program": "dft", "known_error": "In pure non-magnetic metals, plain r²SCAN missed 22 measured heats of solution by 0.13 eV on average and up to 0.5, 32 changes of volume by 0.6 Å³ and up to 3.8, with transition metals' the worst, and 18 bindings with a vacancy by 0.07 eV and up to 0.2, and all three heats at saturation were 0.3 to 0.7 eV too high; no compound was checked; no magnet was checked in this functional."}, "notes": ["One atom of Si took the place of one of P or Cr or Hf in an antiferromagnetic supercell of 48 atoms that repeats every 9.7 Å, and the atoms were relaxed in the fixed cell. Each of three unlike sites was calculated.", "The values leave out spin–orbit coupling.", "The remaining notes are on the crystal's structure and ground state.", "r²SCAN puts the magnetic metals Cr, Fe and Co too low in energy beside many of their compounds, so one that has been made can seem unstable, most of all where that element is among its competing phases.", "r²SCAN can give a metal moments that are too large, or that the real one lacks, and can choose the wrong order."], "structure": {"cell": {"a": 6.36, "b": 3.693, "c": 7.58}, "sites": [["Hf", "4c", 0.0289, 0.25, 0.173], ["Cr", "4c", 0.1379, 0.25, 0.5568], ["P", "4c", 0.2665, 0.25, 0.865]], "relaxed_in": "r²SCAN", "starting_structure": "a calculated one from the Materials Cloud three-dimensional crystals database, as copied in the data set Massive Atomic Diversity"}, "values": {"replaces": "P", "heat_of_solution_from_its_element_eV": -1.46, "chemical_potential_of_the_replaced_atom_for_that_heat_from_its_element_eV": -2.32, "heat_of_solution_at_saturation_eV": -0.21, "change_of_volume_Å3_per_solute_atom": 3.2}, "ground_state": {"method": "r²SCAN", "program": "dft", "energy_above_hull_meV_per_atom": 11, "magnetic_order": "antiferromagnetic"}, "notes_on_the_results": {"notes": ["Its heat of solution on P is −1.46 eV, counted from Si (space group Fd-3m), so dissolving it gives off heat. That is for the growth of the host that favours the solute most, with a chemical potential, counted from the element at 0 K, of −2.32 eV for P, in equilibrium with solid HfP from the Materials Project and solid Hf₃P₂ from the Materials Project. The heat would be 1.62 eV on Cr and 2.30 eV on Hf, in the growth that favours each. So those differences needn't be site preferences. The Si prefers the site of P to that of Cr by 3.07 eV where the host is grown poorest in P, and the site of P to that of Cr by 1.97 eV where it is poorest in Cr or Hf. At saturation the heat on P is −0.21 eV, with chemical potentials, counted from the elements at 0 K, of −0.64 eV for Si and −1.72 eV for P, in equilibrium with elemental Cr, solid HfP from the Materials Project and solid HfCrSi from the Materials Project. With little or no cost even then, it may dissolve far beyond the dilute limit, or form a compound that isn't listed.", "With the Si on P, relaxing moves the nearest atoms: 4 Cr by 0.03 Å outwards; 5 Hf by 0.01 Å outwards. The Si ends 0.02 Å off the site, and as nearest neighbours has 4 Cr at 2.45 to 2.52 Å and 5 Hf at 2.67 to 2.77 Å. By the cell's stress and the host's bulk modulus, each atom of Si would swell the crystal by 3.2 Å³, or 21% of a mean atom's volume. The Si has next to no moment.", "On Cr the Si would change the volume by −0.3 Å³, and has 2 Cr at 2.57 Å, 4 P at 2.59 Å and 6 Hf at 2.87 to 3.03 Å. On Hf it would change the volume by +1.0 Å³, ends 0.59 Å off the site, and has 3 P at 2.41 to 2.82 Å, 3 Cr at 2.56 to 2.81 Å and 2 Hf at 2.81 Å.", "No site between the atoms was calculated. Each cell was relaxed again after the Si had been pushed 0.3 Å off its place, so that no symmetry could hold it. That gained no more than 0.02 eV. A lower form may still have been missed. Zero-point motion and the entropy of vibrations are left out."]}, "run_times": {"this_property": ["Choice of a supercell: 2 s on 16 vCPUs (AMD EPYC).", "r²SCAN single point, 6 runs (spin-polarised): from 37 s (12 atoms, 864 k-points) to 6.4 min (48 atoms, 6×6×6 k-mesh) on 16 vCPUs (AMD EPYC), summing to 21 min.", "r²SCAN relaxation in a fixed cell, 9 runs (48 atoms, 3×3×3 k-mesh, spin-polarised): from 82 s (4 steps) to 4.1 min (7 steps) on 16 vCPUs (AMD EPYC), summing to 20 min.", "Together these used 11 vCPU-hours.", "Its runs, timed or not, include those on the perfect crystal, but not any shared ones behind its elements' energies and its competing phases."]}}